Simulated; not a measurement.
{"formula": "C14H10Cl2N4", "space_group": "C2/c", "property": "electric field gradients and quadrupole couplings", "method": {"name": "r²SCAN+rVV10", "program": "dft", "known_error": "In our tests on 74 crystals, 83 quadrupole couplings of various elements lay typically 10% from the measured ones, and within 25% four times in five, though small ones can be far off."}, "notes": ["The gradients are for atoms at rest. Vzz is the tensor's principal value of largest size. A coupling is the size of eQVzz/h, for the isotope's tabulated quadrupole moment Q (Stone, IAEA, INDC(NDS)-0833, 2021). A site's number counts its element's sites in the structure's order.", "Our tests had no ²H, and no ¹⁴N in a molecule. Where water or a CH₃, NH₃ or NH₄ group turns, a measured coupling is an average, and can be far smaller.", "The remaining notes are on the crystal's structure and ground state.", "In a crystal of molecules, the gap in r²SCAN+rVV10 was typically 35 to 45% narrower than by G₀W₀ in our tests."], "caution": "Some of these results are doubtful; see the notes after them.", "structure": {"cell": {"a": 16.114, "b": 9.038, "c": 10.43, "beta": 123.24}, "sites": [["C", "8f", 0.0973, 0.0067, 0.3333], ["C", "8f", 0.0909, 0.4504, 0.9504], ["C", "8f", 0.1284, 0.4428, 0.3995], ["C", "8f", 0.1549, 0.355, 0.0687], ["C", "8f", 0.2042, 0.0223, 0.9103], ["C", "8f", 0.2299, 0.4309, 0.4677], ["C", "8f", 0.2435, 0.1305, 0.8624], ["H", "8f", 0.0116, 0.4383, 0.8967], ["H", "8f", 0.0768, 0.0291, 0.1219], ["H", "8f", 0.0794, 0.3676, 0.3074], ["H", "8f", 0.126, 0.2685, 0.1058], ["H", "8f", 0.2395, 0.1517, 0.5703], ["N", "8f", 0.0447, 0.0522, 0.1811], ["N", "8f", 0.0558, 0.0022, 0.4086], ["Cl", "8f", 0.1649, 0.2547, 0.7198]], "relaxed_in": "r²SCAN+rVV10", "starting_structure": "a measured one from the Crystallography Open Database"}, "values": {"sites": {"C1": {"Vzz_1e21_V_per_m2": -2.09, "asymmetry": 0.76}, "C2": {"Vzz_1e21_V_per_m2": 3.15, "asymmetry": 0.1}, "C3": {"Vzz_1e21_V_per_m2": 2.79, "asymmetry": 0.12}, "C4": {"Vzz_1e21_V_per_m2": 2.58, "asymmetry": 0.28}, "C5": {"Vzz_1e21_V_per_m2": 1.59, "asymmetry": 0.85}, "C6": {"Vzz_1e21_V_per_m2": 3.12, "asymmetry": 0.25}, "C7": {"Vzz_1e21_V_per_m2": -3.41, "asymmetry": 0.69}, "H1": {"Vzz_1e21_V_per_m2": 2.87, "asymmetry": 0.06, "isotope": "2H", "quadrupole_coupling_size_MHz": 0.198, "highest_NQR_line_MHz": 0.152}, "H2": {"Vzz_1e21_V_per_m2": 3.09, "asymmetry": 0.19, "isotope": "2H", "quadrupole_coupling_size_MHz": 0.214, "highest_NQR_line_MHz": 0.171}, "H3": {"Vzz_1e21_V_per_m2": 2.86, "asymmetry": 0.07, "isotope": "2H", "quadrupole_coupling_size_MHz": 0.198, "highest_NQR_line_MHz": 0.152}, "H4": {"Vzz_1e21_V_per_m2": 2.86, "asymmetry": 0.07, "isotope": "2H", "quadrupole_coupling_size_MHz": 0.198, "highest_NQR_line_MHz": 0.152}, "H5": {"Vzz_1e21_V_per_m2": 2.83, "asymmetry": 0.06, "isotope": "2H", "quadrupole_coupling_size_MHz": 0.196, "highest_NQR_line_MHz": 0.15}, "N1": {"Vzz_1e21_V_per_m2": -9.79, "asymmetry": 0.62, "isotope": "14N", "quadrupole_coupling_size_MHz": 4.84, "highest_NQR_line_MHz": 4.38}, "N2": {"Vzz_1e21_V_per_m2": 8.36, "asymmetry": 0.91, "isotope": "14N", "quadrupole_coupling_size_MHz": 4.13, "highest_NQR_line_MHz": 4.04}, "Cl": {"Vzz_1e21_V_per_m2": 35.3, "asymmetry": 0.1, "Vzz_axis": "towards a neighbouring C", "isotope": "35Cl", "quadrupole_coupling_size_MHz": 69.7, "highest_NQR_line_MHz": 34.9}}}, "ground_state": {"method": "r²SCAN+rVV10", "program": "dft", "energy_above_hull_meV_per_atom": 366, "magnetic_order": "none"}, "notes_on_the_results": {"notes": ["Among the atoms of Cl, Vzz lies along 2 different directions.", "By Löwdin's projections, Cl's p orbital along the axis of Vzz holds 1.27 electrons, and the two across it 1.93 each on average. These counts move charge from anions to cations, so they compare only between sites with like neighbours, and to about 0.03 electron. In our tests such counts followed large changes of a gradient, but not always those of about 10%.", "Where the asymmetry is near 1, Vzz's sign and axis say little.", "The remaining notes are on the crystal's structure and ground state.", "Its volume ends 6% smaller than in the measured structure from which it began. The calculation leaves out thermal and zero-point expansion."]}, "run_times": {"this_property": ["r²SCAN+rVV10 single point with electric field gradients (60 atoms, 72 k-points): 19 s on 16 vCPUs (AMD EPYC).", "r²SCAN+rVV10 single point (60 atoms, 72 k-points): 26 s on 16 vCPUs (AMD EPYC).", "Together these used 12 vCPU-minutes."]}}